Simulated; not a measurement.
{"formula": "Ba2HfTiS6", "space_group": "R-3m", "property": "electric field gradients and quadrupole couplings", "method": {"name": "r²SCAN", "program": "dft", "known_error": "In our tests on 74 crystals, 83 quadrupole couplings of various elements lay typically 10% from the measured ones, and within 25% four times in five, though small ones can be far off."}, "notes": ["The gradients are for atoms at rest. Vzz is the tensor's principal value of largest size. A coupling is the size of eQVzz/h, for the isotope's tabulated quadrupole moment Q (Stone, IAEA, INDC(NDS)-0833, 2021). A site's number counts its element's sites in the structure's order.", "Spin–orbit coupling is left out, which can move the gradients at and beside Hf. In our tests it moved some heavy elements' by next to nothing, and Bi's in Bi₂Se₃ by over half."], "caution": "The crystal's structure or ground state is in some doubt; see the notes after the results.", "structure": {"cell": {"a": 6.917, "c": 34.956}, "sites": [["Ba", "6c", 0, 0, 0.1266], ["Ba", "6c", 0, 0, 0.2915], ["Hf", "6c", 0, 0, 0.4128], ["Ti", "3a", 0, 0, 0], ["Ti", "3b", 0, 0, 0.5], ["S", "18h", 0.1625, 0.8375, 0.0399], ["S", "18h", 0.1643, 0.8357, 0.4585]], "relaxed_in": "r²SCAN", "starting_structure": "a calculated one from the Alexandria database"}, "values": {"sites": {"Ba1": {"Vzz_1e21_V_per_m2": 3.68, "asymmetry": 0.0, "isotope": "137Ba", "quadrupole_coupling_size_MHz": 21.0, "highest_NQR_line_MHz": 10.5}, "Ba2": {"Vzz_1e21_V_per_m2": 2.12, "asymmetry": 0.0, "isotope": "137Ba", "quadrupole_coupling_size_MHz": 12.1, "highest_NQR_line_MHz": 6.06}, "Hf": {"Vzz_1e21_V_per_m2": -5.92, "asymmetry": 0.0, "isotope": "177Hf", "quadrupole_coupling_size_MHz": 483, "highest_NQR_line_MHz": 103}, "Ti1": {"Vzz_1e21_V_per_m2": -0.047, "asymmetry": 0.0, "Vzz_axis": "along c", "isotope": "49Ti", "quadrupole_coupling_size_MHz": 0.283, "highest_NQR_line_MHz": 0.061}, "Ti2": {"Vzz_1e21_V_per_m2": -1.71, "asymmetry": 0.0, "Vzz_axis": "along c", "isotope": "49Ti", "quadrupole_coupling_size_MHz": 10.2, "highest_NQR_line_MHz": 2.18}, "S1": {"Vzz_1e21_V_per_m2": 1.98, "asymmetry": 0.09, "isotope": "33S", "quadrupole_coupling_size_MHz": 3.33, "highest_NQR_line_MHz": 1.67}, "S2": {"Vzz_1e21_V_per_m2": -2.52, "asymmetry": 0.52, "isotope": "33S", "quadrupole_coupling_size_MHz": 4.23, "highest_NQR_line_MHz": 2.21}}}, "ground_state": {"method": "r²SCAN", "program": "dft", "energy_above_hull_meV_per_atom": 36, "magnetic_order": "none"}, "notes_on_the_results": {"notes": ["The remaining notes are on the crystal's structure and ground state.", "In r²SCAN, a gap as narrow as this crystal's is often half the real one, or less."]}, "run_times": {"this_property": ["r²SCAN single point with electric field gradients (20 atoms, 108 k-points): 25 s on 4 vCPUs (AMD EPYC)."]}}